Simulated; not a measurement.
{"formula": "Pb3SbCl3", "space_group": "P2_1/m", "property": "Mössbauer parameters", "of": {"nucleus": "121Sb"}, "method": {"name": "r²SCAN+rVV10", "program": "dft", "known_error": "In our tests its isomer shifts missed 16 measured ones by 0.5 mm/s on average, and its quadrupole couplings missed 83 measured ones of various elements, three of them Sb's, by 10% in the median."}, "notes": ["The parameters are for atoms at rest. Velocities are for the γ ray of 37.13 keV. The coupling is eQVzz, for the ground level's tabulated quadrupole moment Q of −543 mb (Stone, IAEA, INDC(NDS)-0833, 2021).", "The isomer shift is against InSb, from the density at the nucleus by a straight line that is fitted to the measured shifts of 16 sites. In our tests that line put InSb itself at +0.47 mm/s, and not at zero. How well it ranks similar crystals hasn't been tested.", "Spin–orbit coupling is left out, which can move the gradients at and beside Pb and Sb. In our tests it moved some heavy elements' by next to nothing, and Bi's in Bi₂Se₃ by over half.", "The remaining notes are on the crystal's structure and ground state.", "The ground state's two gaps alone don't show whether spin–orbit coupling has inverted the bands.", "Without spin–orbit coupling, the gap in r²SCAN+rVV10 of a compound of Pb, Bi or Po can be far wider than the real one, as it is in PbTe and Bi₂Te₃.", "With spin–orbit coupling a gap in r²SCAN+rVV10 is usually too narrow, unless the bands are inverted, so it needn't be nearer the real one than the gap without."], "structure": {"cell": {"a": 8.495, "b": 4.54, "c": 11.975, "beta": 101.47}, "sites": [["Pb", "2e", 0.0875, 0.25, 0.3788], ["Pb", "2e", 0.2184, 0.25, 0.9117], ["Pb", "2e", 0.5883, 0.25, 0.3564], ["Sb", "2e", 0.1648, 0.25, 0.6462], ["Cl", "2e", 0.0055, 0.25, 0.1155], ["Cl", "2e", 0.5584, 0.25, 0.1116], ["Cl", "2e", 0.655, 0.25, 0.607]], "relaxed_in": "r²SCAN+rVV10", "starting_structure": "a calculated one from the Alexandria database"}, "values": {"sites": {"Sb": {"isomer_shift_mm_per_s": 0.36, "quadrupole_coupling_mm_per_s": 1.63, "Vzz_1e21_V_per_m2": -3.71, "asymmetry": 0.76, "Vzz_axis": "at 48° to its shortest bond (to Pb)"}}}, "ground_state": {"method": "r²SCAN+rVV10", "program": "dft", "energy_above_hull_meV_per_atom": 58, "magnetic_order": "none"}, "notes_on_the_results": {"notes": ["By Löwdin's projections, Sb's valence shell holds 1.59 s and 3.69 p electrons, of which the p orbital along the axis of Vzz holds 1.25 electrons, and the two across it 1.22 each on average. These counts move charge from anions to cations, so they compare only between sites with like neighbours, and to about 0.03 electron. In our tests an imbalance of under 0.2 electron followed the gradient poorly. In a few test crystals an s electron was worth about −19 mm/s of shift, and a p electron +1."]}, "run_times": {"this_property": ["r²SCAN+rVV10 single point with electric field gradients (14 atoms, 80 k-points): 14 s on 16 vCPUs (Intel Xeon).", "r²SCAN+rVV10 single point (14 atoms, 80 k-points): 19 s on 16 vCPUs (Intel Xeon).", "Together these used 8.8 vCPU-minutes."]}}